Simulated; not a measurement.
{"material": "Pnma NiGe(001) on Fd-3m YIr₂(100)", "family": "joints between two conductors", "design": {"substrate": "YIr2", "film": "NiGe", "fit": 1}, "method": "One abrupt interface between two stoichiometric slabs in vacuum, at 0 K, with the film strained to the substrate. Each crystal was relaxed beforehand in r²SCAN+rVV10 in VASP. The learned potential PET-MAD ranked its faces and endings, and with D3 chose the arrangement, and but for a ferromagnet set the film's thinning and inner displacements and each slab's far face, which DFT holds as they are. r²SCAN+rVV10 in our DFT code (PAW, 480 eV, dipole correction) relaxed up to 6 Å on each side of the interface, and the same atoms of each slab alone, for up to three pairs of endings. The values are those of the pair with the highest work of separation less what its two cuts cost in the potential.", "check_against_measurements": {"summary": "The works were compared with published values for 30 pairs. The 6 pairs of solid elements, whose values rest on estimated surface energies, were 0.27 J/m² off (root mean square), but the 24 of a metal on a carbide, nitride or boride, mostly measured as liquid drops and then raised by 28% (the median by which the solid metals' calculated surface energies exceed their liquids' measured surface tensions), were 1.3 J/m² too high on average, and their differences hardly beat predicting none (1.15 against 1.26 J/m²). The work functions of 41 faces, nearly all of elements, were 0.31 eV off, and 0.11 eV too low on average. Works between other compounds, and the distance, are unchecked. About a fifth of the library was added after this comparison: most of its magnets, ordered alloys and semimetals, every crystal of over 24 atoms, and those with Pr, Nd or a noble gas.", "properties": {"work of separation": {"bar": "missed, with an error in a change of 1.18 J/m², against a bar of 0.45 and 1.44 for predicting no change", "least_change_taken_as_resolved": "1.45 J/m²"}, "contact potential": {"bar": "missed, with an error in a change of 0.41 eV, against a bar of 0.30 and 0.82 for predicting no change", "least_change_taken_as_resolved": "0.45 eV"}}}, "warnings": ["Nothing tests whether the two crystals would react, or whether this interface could be grown. Other faces, endings or oxygen contents can give very different values."], "caution": "Some of these results are doubtful; see the notes after them.", "substrate": {"formula": "YIr2", "space_group": "Fd-3m", "lattice_lengths_A": [7.514, 7.514, 7.514], "face": "(100)", "cells_in_the_ending": 1, "outer_planes_before_relaxing": "Ir, Y at 0.9 Å, Ir₂ at 1.9 Å, Y at 2.8 Å", "bare_work_function_eV": 3.78}, "film": {"formula": "NiGe", "space_group": "Pnma", "lattice_lengths_A": [5.315, 3.426, 5.777], "face": "(001)", "cells_in_the_ending": 1, "outer_planes_before_relaxing": "Ge, Ni at 0.6 Å, Ni at 1.3 Å, Ge at 1.9 Å", "bare_work_function_eV": 4.46}, "fit": "3 cells of NiGe(001) on 2 of YIr₂(100), with [100] along [011], in 56.5 Å² and 90 atoms; the film is strained by +3.4% and +0.0% in the plane and −2.0% along its normal", "values": {"work_of_separation_J_per_m2": 3.75, "shortest_distance_across_A": 2.43, "contact_potential_eV": 0.68}, "standard_errors": {}, "definitions": {"work_of_separation_J_per_m2": "The energy to part the interface into two relaxed slabs, with the film still strained.", "shortest_distance_across_A": "The shortest distance between an atom of the substrate and one of the film.", "contact_potential_eV": "The film's work function less the substrate's, on the bare faces that join."}, "search": ["the learned potential PET-MAD, with D3's dispersion, relaxed 32 placings of 3 pairs of endings, and has a work of separation of 4.03 J/m² for this one", "YIr₂ ends, before relaxing and in one cell of its face, in Ir, Y at 0.9 Å, Ir₂ at 1.9 Å, Y at 2.8 Å", "NiGe ends, before relaxing and in one cell of its face, in Ge, Ni at 0.6 Å, Ni at 1.3 Å, Ge at 1.9 Å"], "other_endings": ["in the same DFT with YIr₂ ending in Y, Ir₂ at 0.9 Å, Y at 1.9 Å, Ir₂ at 2.8 Å, which ranks 0.34 J/m² behind: contact potential +1.19 eV and work of separation 3.18 J/m²", "in the same DFT with YIr₂ ending in Ir₂, Y at 0.9 Å, Ir₂ at 1.9 Å, Y at 2.8 Å, which ranks 0.37 J/m² behind: contact potential −0.25 eV and work of separation 3.15 J/m²"], "bonding": "shortest distance across 2.43 Å (Ge–Ir, the film's atom first); contacts within 1.17 times their covalent radii and 0.7 Å of both atoms' shortest: Ge–Ir 21.3 per nm² at 2.43–2.90 Å, Ni–Ir 14.2 per nm² at 2.49–2.94 Å, Ni–Y 7.1 per nm² at 2.80–3.21 Å, Ge–Y 8.9 per nm² at 2.83–3.22 Å", "structure": {"cell_A": [[5.313, 0.0, 0.0], [0.0, 10.626, 0.0], [0.0, 0.0, 38.4]], "symbols": "Ir Y Ir Ir Y Ir Ir Y Ir Ir Y Ir Ir Y Ir Ir Y Ir Ir Y Ir Ir Y Ir Ir Y Ir Ir Y Ir Ir Y Ir Ir Y Ir Ir Y Ir Ir Y Ir Ge Ni Ni Ge Ge Ni Ni Ge Ge Ni Ni Ge Ge Ni Ni Ge Ge Ni Ni Ge Ge Ni Ni Ge Ge Ni Ni Ge Ge Ni Ni Ge Ge Ni Ni Ge Ge Ni Ni Ge Ge Ni Ni Ge Ge Ni Ni Ge", "substrate_atoms": 42, "positions_from_the_learned_potential_A": [[2.66, 1.01, 7.52], [0.0, 10.52, 8.07], [1.37, 2.6, 9.07], [3.95, 2.6, 9.07], [2.66, 10.52, 10.0], [0.01, 4.0, 10.87], [0.0, 1.31, 10.89], [2.66, 2.62, 11.86], [3.98, -0.0, 12.8], [1.33, -0.0, 12.8], [-0.0, 2.66, 13.74], [2.66, 1.32, 14.67], [2.66, 3.97, 14.64], [5.29, 10.61, 15.61], [1.35, 2.65, 16.53], [4.0, 2.7, 16.54], [2.6, 10.56, 17.43], [0.1, 3.95, 18.42], [0.01, 1.31, 18.33], [2.68, 2.65, 19.28], [1.77, 5.17, 20.14], [2.66, 6.32, 7.52], [0.0, 5.2, 8.07], [1.37, 7.91, 9.07], [3.95, 7.92, 9.07], [2.66, 5.21, 10.0], [0.01, 9.31, 10.87], [0.0, 6.63, 10.89], [2.66, 7.93, 11.86], [3.98, 5.31, 12.8], [1.33, 5.31, 12.8], [-0.0, 7.97, 13.74], [2.65, 6.64, 14.69], [2.65, 9.27, 14.69], [0.04, 5.32, 15.63], [1.31, 7.96, 16.61], [3.97, 7.92, 16.63], [2.76, 5.35, 17.45], [5.21, 9.28, 18.48], [0.1, 6.63, 18.58], [2.58, 7.97, 19.55], [1.44, 0.06, 20.31], [2.16, 3.07, 30.88], [0.69, 4.84, 30.39], [3.27, 4.85, 29.85], [4.82, 3.07, 29.4], [1.61, 4.85, 28.19], [3.19, 3.08, 27.7], [0.5, 3.08, 27.06], [4.22, 4.85, 26.48], [2.16, 3.05, 25.43], [0.56, 4.8, 24.85], [3.2, 4.83, 24.27], [4.78, 3.15, 23.5], [1.45, 4.9, 22.66], [3.13, 3.5, 21.93], [0.36, 3.29, 21.18], [4.21, 5.13, 20.33], [2.16, 6.61, 30.88], [0.69, 8.39, 30.39], [3.27, 8.39, 29.85], [4.82, 6.62, 29.4], [1.61, 8.39, 28.19], [3.19, 6.62, 27.7], [0.5, 6.62, 27.06], [4.22, 8.39, 26.48], [2.16, 6.6, 25.45], [0.6, 8.39, 24.83], [3.25, 8.37, 24.29], [4.77, 6.6, 23.69], [1.66, 8.28, 22.64], [3.11, 6.48, 22.1], [0.33, 6.71, 21.47], [5.12, 8.83, 20.93], [2.16, 10.16, 30.88], [0.69, 1.3, 30.39], [3.27, 1.3, 29.85], [4.82, 10.16, 29.4], [1.61, 1.3, 28.19], [3.19, 10.16, 27.7], [0.5, 10.16, 27.06], [4.22, 1.3, 26.48], [2.15, 10.22, 25.39], [0.54, 1.36, 24.74], [3.19, 1.34, 24.15], [4.79, 10.12, 23.75], [1.85, 1.52, 22.23], [3.24, 9.86, 22.09], [4.8, 1.22, 22.13], [3.94, 0.24, 20.09]], "relaxed_positions_A": [[2.66, 1.01, 7.52], [0.0, 10.52, 8.07], [1.37, 2.6, 9.07], [3.95, 2.6, 9.07], [2.66, 10.52, 10.0], [0.01, 4.0, 10.87], [0.0, 1.31, 10.89], [2.66, 2.62, 11.86], [3.98, 0.0, 12.8], [1.33, 0.0, 12.8], [0.0, 2.66, 13.74], [2.65, 1.31, 14.69], [2.66, 3.97, 14.64], [5.28, 10.61, 15.62], [1.35, 2.65, 16.53], [4.01, 2.7, 16.52], [2.6, 10.55, 17.46], [0.11, 3.92, 18.44], [0.03, 1.28, 18.3], [2.69, 2.63, 19.29], [1.82, 5.17, 20.13], [2.66, 6.32, 7.52], [0.0, 5.2, 8.07], [1.37, 7.91, 9.07], [3.95, 7.92, 9.07], [2.66, 5.21, 10.0], [0.01, 9.31, 10.87], [0.0, 6.63, 10.89], [2.66, 7.93, 11.86], [3.98, 5.31, 12.8], [1.33, 5.31, 12.8], [0.0, 7.97, 13.74], [2.65, 6.64, 14.69], [2.65, 9.28, 14.7], [0.05, 5.32, 15.63], [1.31, 7.97, 16.6], [3.99, 7.91, 16.59], [2.77, 5.34, 17.47], [5.19, 9.23, 18.5], [0.13, 6.61, 18.57], [2.57, 7.99, 19.57], [1.45, 0.05, 20.33], [2.18, 3.06, 30.93], [0.71, 4.83, 30.43], [3.28, 4.83, 29.89], [4.83, 3.06, 29.44], [1.62, 4.83, 28.24], [3.2, 3.06, 27.75], [0.51, 3.06, 27.1], [4.23, 4.83, 26.52], [2.19, 3.03, 25.48], [0.57, 4.78, 24.91], [3.22, 4.84, 24.31], [4.78, 3.17, 23.53], [1.49, 4.89, 22.68], [3.15, 3.49, 21.92], [0.4, 3.31, 21.22], [4.24, 5.12, 20.34], [2.18, 6.6, 30.93], [0.71, 8.37, 30.43], [3.28, 8.38, 29.89], [4.83, 6.6, 29.44], [1.62, 8.38, 28.24], [3.2, 6.6, 27.75], [0.51, 6.61, 27.1], [4.23, 8.38, 26.52], [2.17, 6.59, 25.5], [0.6, 8.39, 24.86], [3.26, 8.34, 24.32], [4.81, 6.57, 23.71], [1.65, 8.3, 22.65], [3.13, 6.51, 22.11], [0.36, 6.65, 21.49], [5.11, 8.77, 20.93], [2.18, 10.14, 30.93], [0.71, 1.29, 30.43], [3.28, 1.29, 29.89], [4.83, 10.15, 29.44], [1.62, 1.29, 28.24], [3.2, 10.15, 27.75], [0.51, 10.15, 27.1], [4.23, 1.29, 26.52], [2.17, 10.19, 25.44], [0.53, 1.36, 24.78], [3.2, 1.31, 24.2], [4.8, 10.11, 23.76], [1.89, 1.49, 22.26], [3.26, 9.85, 22.1], [4.8, 1.23, 22.18], [4.0, 0.26, 20.13]], "largest_force_eV_per_A": 0.015}, "notes_on_the_results": {"known_limit": "The crystals have begun to react or mix, which the values include, where atoms have lost at least half of their shortest bonds to their own crystal and are bonded to the other: 2 Ge of NiGe (from Ni to Ir). Where a line on other endings gives only their values, their warnings weren't printed. Such an ending may have a field, charge in its bands, next to no gap or rearranged atoms, as about half of those in a test of junctions did.", "warnings": ["The interface has rearranged, moving an atom of Ni in NiGe by 2.1 Å. The work includes that, and another search could end elsewhere."]}, "run_times": ["structure search with the learned potential PET-MAD and D3 (90 atoms): 220 s on 16 vCPUs (AMD EPYC).", "r²SCAN+rVV10 relaxation of a slab in our DFT code, 7 runs (42 to 90 atoms): 44 to 362 s each on 16 vCPUs (AMD EPYC, Intel Xeon).", "r²SCAN+rVV10 single point of a slab in our DFT code, 7 runs (42 to 90 atoms): 37 to 218 s each on 16 vCPUs (AMD EPYC, Intel Xeon)."]}